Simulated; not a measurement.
{"subject": "A step of wet etching: the Ge–O bond of GeCl₃–OGeH₃, attacked in water by HF with H₃O⁺, with 3 further water molecules", "context": "The cluster is a free molecule that stands for one site of GeO₂, with no lattice to hold it. The etchant is met in acidified HF. Clusters and etchants are crossed systematically, so this needn't be a workable etch, and one step's rate isn't a film's etch rate.", "cluster_smiles": "[Cl][Ge:1]([Cl])([Cl])[O:2][GeH3]", "etchant_smiles": "[FH:3].[OH3+]", "numbered_atoms": "1 is the centre, 2 leaves it, and 3 or an atom like it attacks. Protons on N, O, S and halogens are free to move, so the names are of the starting forms.", "total_charge": 1, "method": {"search": "A learned potential (OrbMol-v2), with a correction for the solvent that we fitted to DFT, searched at random for the complexes, intermediates and saddles, with protons passing directly or by way of the other molecules. It kept only paths on which the named etchant breaks the named bond, though a water may bind the centre too, and which leave the cluster's other bonds whole. So an attack by another of the molecules, on another bond or on a capping group may be faster. Most of that search ran on a quicker network that we taught to copy the potential, which then refined the lowest. All structures are closed shells, so no path by way of radicals, or of the solid's own electrons and holes, was searched.", "structures_and_vibrations": "B3LYP-D4 in PySCF, in a C-PCM continuum of water with SMD's radii (but at least 2 Å for metals), then converged the lowest candidates, followed each saddle downhill to both its ends by relaxations in short steps, and gave the vibrations, by differences of its forces. Its basis is def2-SVP on H to F, and def2-TZVP on heavier atoms without the main groups' f functions, with diffuse functions on N, chalcogens and halogens. Every structure, vibration and energy here is from DFT or beyond. ", "energies": "Final energies are single points by PySCF, in the def2-TZVPD basis with density fitting, in SMD's continuum of water at 25 °C, with SMD18's radii for Br and I and at least 2 Å for each metal. Elements past Kr have def2's scalar-relativistic core potentials, and there is no other relativity, no spin–orbit coupling and no counterpoise correction. The second continuum is C-PCM, with 1.2 times the van der Waals radii (1.32 Å for H, and at least 2.4 Å for metals) and no surface tensions. The values in a vacuum are on the same structures. There most ions with two or more negative charges don't bind their last electrons, which only the basis holds in. CCSD(T) is a composite estimate of its basis limit in a vacuum, with ωB97M-V's solvation energy added: Hartree–Fock in quadruple zeta, MP2's correlation extrapolated from triple and quadruple zeta (both by PySCF), and Psi4's DLPNO-CCSD(T) less its local MP2 in triple zeta, with its normal cut-offs, but for a tight one on pairs and looser ones on triples. The bases are jun-cc-pV(n+d)Z for H, B to F and Al to Cl, cc-pwCVnZ for the d block, and aug-cc-pwCVnZ less its highest diffuse shell for the heavier p block, with core potentials from Cu on. The d block's outer cores and the heavier p block's d shells are correlated, and other cores are frozen. On 14 small reactions of ours, the local approximation was 0.014 eV (0.6% of their mean size) from canonical CCSD(T) on average, and at most 0.04 eV (3%), and bound every complex a little too weakly.", "charges_and_bond_orders": "Charges, Wiberg's bond orders (both in intrinsic atomic orbitals) and frontier levels are ωB97M-V's in SMD. Atoms are numbered by their lines in that point's own structure, and angles are in degrees.", "free_energies": "A free energy adds to each method's energy the zero-point and thermal terms of a rigid rotor and harmonic oscillator, with Grimme's free-rotor entropy for soft modes, at 1 mol/L. Each state is the lowest arrangement that was found for it, with no symmetry number or entropy of conformers, so values are for one bond. Changes of conformer and of hydrogen bonds, the moves of protons away from an intermediate's centre or within the reactants' and products' complexes, and a metal's uptake of water are all taken to be fast.", "barriers_and_rates": "The barrier is the largest rise in free energy along the path, from the separate reactants, their complex, or any intermediate that is reached before that rise's top. B3LYP-D4, with estimated thermal terms, judges which minima off the path are so reached. But where such a minimum seemed deep enough to raise the barrier, and its way in lay within about 30 kJ/mol of that top, ωB97M-V at 25 °C settles it for all methods. Every method's barrier is along the path that is lowest by ωB97M-V, which needn't be its own lowest. Rates are Eyring's, with no tunnelling or recrossing. The continuum is that of pure water at 25 °C at every temperature, which is a rough stand-in for a hot or concentrated bath, and its own entropy is counted in the energy. Bringing molecules together costs a gas's entropy here, so a barrier from the separate reactants probably grows too fast with temperature, by roughly 15 kJ/mol in 100 K, and these rates give no reliable activation energy."}, "known_errors": "These calculations missed their check against measurements, in every method. On 31 measured rates of molecules in water, ωB97M-V's barriers are 13 kJ/mol (17%) off on average, which is over a hundredfold in rate. It orders 49 of 53 clearly different pairs of molecules' rates rightly, but its differences are about as far off as the measured ones are large. Against 19 etch rates of Si, Ge and their compounds, each taken as one site's barrier, it's 27 kJ/mol (30%) off, and orders only 16 of 21 clear pairs rightly, so it doesn't predict selectivities. Its 22 activation energies are 30 kJ/mol (51%) too low on average. No molecule tested an oxidation, fluoride's attack on Si, or any bond of Si or Ge but Si–O, and nothing tested HfO₂, ZrO₂, a low-k film or any III–V compound but AlN. In our own tests, three new searches in place of the one, with an earlier and less thorough way of following them up, moved 102 barriers by 4 kJ/mol (6%) on average, 13 of them by over 10, and by at most 26. Converging and vibrating the structures again in a triple-zeta basis on every atom moved 21 smaller cases' barriers by 1.2 kJ/mol (1.4%) on average, and by at most 4. The forces leave out the grid's response. Adding it, on a finer grid, moved 34 structures' free energies by 0.3 kJ/mol on average (0.4% of a typical barrier), and by at most 3.", "separate_reactants": {"about": "The zero of every level is the cluster alone at 1 mol/L, and the etchant together with its waters at 1 mol/L, each in the continuum. That leaves out the coming together of HF and H₃O⁺ from a dilute bath, whose free energy is +21 kJ/mol by ωB97M-V at 1 mol/L, from three waters round each.", "cluster": {"centre": "Ge2", "centre's_charge": 1.26, "centre's_neighbours": [{"atoms": "Ge2–O5", "group": "O(Ge), which leaves", "length_ang": 1.733, "bond_order": 0.86, "charge": -0.91, "hydrogen_bonds_accepted": 0}, {"atoms": "Ge2–Cl1", "group": "Cl", "length_ang": 2.152, "bond_order": 0.88, "charge": -0.29, "hydrogen_bonds_accepted": 0, "angle_from_the_leaving_atom": 108}, {"atoms": "Ge2–Cl3", "group": "Cl", "length_ang": 2.159, "bond_order": 0.86, "charge": -0.3, "hydrogen_bonds_accepted": 0, "angle_from_the_leaving_atom": 112}, {"atoms": "Ge2–Cl4", "group": "Cl", "length_ang": 2.159, "bond_order": 0.86, "charge": -0.3, "hydrogen_bonds_accepted": 0, "angle_from_the_leaving_atom": 112}], "highest_filled_eV": -11.181, "lowest_empty_eV": -0.117}, "etchant_with_its_waters": {"molecules": "HF + H₃O⁺ + 3 H₂O", "highest_filled_eV": -12.274, "imaginary_modes_counted_as_real_per_cm": ["30i"]}}, "mechanism": "associative: the centre takes a new group, and the bond breaks afterwards", "lowest_path_found": [{"point": "the reactants' complex", "molecules": "Ge₂H₃OCl₃ + HF + H₃O⁺ + 3 H₂O", "free_energy_at_25_C_kJ_per_mol": {"ωB97M-V": 33.6, "PBE0-D3(BJ)": 33.6, "r²SCAN-D4": 35.9, "LC-ωPBE-D3(BJ)": 35.2, "ωB97M-V in C-PCM": 50.5}, "energy_without_thermal_terms_by_ωB97M-V_kJ_per_mol": -35.8, "centre": "Ge2", "centre's_charge": 1.25, "centre's_neighbours": [{"atoms": "Ge2–O5", "group": "O(Ge), which leaves", "length_ang": 1.758, "bond_order": 0.79, "charge": -0.88, "hydrogen_bonds_accepted": 2}, {"atoms": "Ge2–Cl1", "group": "Cl", "length_ang": 2.151, "bond_order": 0.89, "charge": -0.28, "hydrogen_bonds_accepted": 0, "angle_from_the_leaving_atom": 111}, {"atoms": "Ge2–Cl3", "group": "Cl", "length_ang": 2.151, "bond_order": 0.89, "charge": -0.29, "hydrogen_bonds_accepted": 0, "angle_from_the_leaving_atom": 110}, {"atoms": "Ge2–Cl4", "group": "Cl", "length_ang": 2.142, "bond_order": 0.91, "charge": -0.27, "hydrogen_bonds_accepted": 0, "angle_from_the_leaving_atom": 109}]}, {"point": "saddle 1", "what": "Between the two ends of its descents, Ge2–F7 forms and H15 moves from F7 to O9.", "unstable_mode_per_cm": "168i", "that_mode_mostly_changes": ["Ge2–F7", "F7–H15", "O9–H15"], "free_energy_at_25_C_kJ_per_mol": {"ωB97M-V": 47.3, "PBE0-D3(BJ)": 53.3, "r²SCAN-D4": 47.2, "LC-ωPBE-D3(BJ)": 53.7, "ωB97M-V in C-PCM": 59.7}, "energy_without_thermal_terms_by_ωB97M-V_kJ_per_mol": -24.0, "centre": "Ge2", "centre's_charge": 1.25, "centre's_neighbours": [{"atoms": "Ge2–O5", "group": "O(Ge), which leaves", "length_ang": 1.76, "bond_order": 0.78, "charge": -0.88, "hydrogen_bonds_accepted": 1}, {"atoms": "Ge2–Cl1", "group": "Cl", "length_ang": 2.162, "bond_order": 0.87, "charge": -0.29, "hydrogen_bonds_accepted": 0, "angle_from_the_leaving_atom": 119}, {"atoms": "Ge2–Cl3", "group": "Cl", "length_ang": 2.213, "bond_order": 0.78, "charge": -0.37, "hydrogen_bonds_accepted": 0, "angle_from_the_leaving_atom": 101}, {"atoms": "Ge2–Cl4", "group": "Cl", "length_ang": 2.155, "bond_order": 0.89, "charge": -0.28, "hydrogen_bonds_accepted": 0, "angle_from_the_leaving_atom": 116}, {"atoms": "Ge2–F7", "group": "F", "length_ang": 2.412, "bond_order": 0.15, "charge": -0.57, "hydrogen_bonds_accepted": 2, "angle_from_the_leaving_atom": 79}], "other_changing_bonds": [{"atoms": "F7–H15", "length_ang": 1.186, "bond_order": 0.36}, {"atoms": "O9–H15", "length_ang": 1.165, "bond_order": 0.46}]}, {"point": "intermediate 1", "what": "an adduct", "molecules": "Ge₂H₃OCl₃F⁻ + 2 H₃O⁺ + 2 H₂O", "free_energy_at_25_C_kJ_per_mol": {"ωB97M-V": 33.9, "PBE0-D3(BJ)": 40.3, "r²SCAN-D4": 33.8, "LC-ωPBE-D3(BJ)": 39.7, "ωB97M-V in C-PCM": 52.2}, "energy_without_thermal_terms_by_ωB97M-V_kJ_per_mol": -41.5, "centre": "Ge2", "centre's_charge": 1.3, "centre's_neighbours": [{"atoms": "Ge2–O5", "group": "O(Ge), which leaves", "length_ang": 1.798, "bond_order": 0.7, "charge": -0.86, "hydrogen_bonds_accepted": 1}, {"atoms": "Ge2–Cl1", "group": "Cl", "length_ang": 2.194, "bond_order": 0.83, "charge": -0.34, "hydrogen_bonds_accepted": 0, "angle_from_the_leaving_atom": 119}, {"atoms": "Ge2–Cl3", "group": "Cl", "length_ang": 2.302, "bond_order": 0.66, "charge": -0.44, "hydrogen_bonds_accepted": 0, "angle_from_the_leaving_atom": 93}, {"atoms": "Ge2–Cl4", "group": "Cl", "length_ang": 2.2, "bond_order": 0.81, "charge": -0.34, "hydrogen_bonds_accepted": 0, "angle_from_the_leaving_atom": 120}, {"atoms": "Ge2–F7", "group": "F", "length_ang": 1.897, "bond_order": 0.43, "charge": -0.58, "hydrogen_bonds_accepted": 1, "angle_from_the_leaving_atom": 87}]}, {"point": "saddle 2", "what": "Between the two ends of its descents, H16 moves from O11 to O5.", "unstable_mode_per_cm": "179i", "that_mode_mostly_changes": ["O11–H16", "O5–H16"], "free_energy_at_25_C_kJ_per_mol": {"ωB97M-V": 33.7, "PBE0-D3(BJ)": 40.4, "r²SCAN-D4": 33.9, "LC-ωPBE-D3(BJ)": 39.9, "ωB97M-V in C-PCM": 46.5}, "energy_without_thermal_terms_by_ωB97M-V_kJ_per_mol": -33.2, "note": "By ωB97M-V, with the thermal terms, it lies under a neighbouring minimum, and so is no barrier from that side.", "centre": "Ge2", "centre's_charge": 1.3, "centre's_neighbours": [{"atoms": "Ge2–O5", "group": "OH(Ge), which leaves", "length_ang": 1.84, "bond_order": 0.62, "charge": -0.79, "hydrogen_bonds_accepted": 0}, {"atoms": "Ge2–Cl1", "group": "Cl", "length_ang": 2.274, "bond_order": 0.7, "charge": -0.43, "hydrogen_bonds_accepted": 0, "angle_from_the_leaving_atom": 90}, {"atoms": "Ge2–Cl3", "group": "Cl", "length_ang": 2.192, "bond_order": 0.83, "charge": -0.33, "hydrogen_bonds_accepted": 0, "angle_from_the_leaving_atom": 120}, {"atoms": "Ge2–Cl4", "group": "Cl", "length_ang": 2.184, "bond_order": 0.85, "charge": -0.32, "hydrogen_bonds_accepted": 0, "angle_from_the_leaving_atom": 120}, {"atoms": "Ge2–F7", "group": "F", "length_ang": 1.893, "bond_order": 0.43, "charge": -0.58, "hydrogen_bonds_accepted": 1, "angle_from_the_leaving_atom": 86}], "other_changing_bonds": [{"atoms": "O5–H16", "length_ang": 1.137, "bond_order": 0.49}, {"atoms": "O11–H16", "length_ang": 1.289, "bond_order": 0.34}]}, {"point": "intermediate 2", "what": "an adduct", "molecules": "Ge₂H₄OCl₃F + H₃O⁺ + 3 H₂O", "free_energy_at_25_C_kJ_per_mol": {"ωB97M-V": 29.9, "PBE0-D3(BJ)": 37.5, "r²SCAN-D4": 32.2, "LC-ωPBE-D3(BJ)": 36.0, "ωB97M-V in C-PCM": 44.0}, "energy_without_thermal_terms_by_ωB97M-V_kJ_per_mol": -39.7, "centre": "Ge2", "centre's_charge": 1.31, "centre's_neighbours": [{"atoms": "Ge2–O5", "group": "OH(Ge), which leaves", "length_ang": 1.845, "bond_order": 0.61, "charge": -0.78, "hydrogen_bonds_accepted": 0}, {"atoms": "Ge2–Cl1", "group": "Cl", "length_ang": 2.185, "bond_order": 0.85, "charge": -0.32, "hydrogen_bonds_accepted": 0, "angle_from_the_leaving_atom": 119}, {"atoms": "Ge2–Cl3", "group": "Cl", "length_ang": 2.19, "bond_order": 0.84, "charge": -0.33, "hydrogen_bonds_accepted": 0, "angle_from_the_leaving_atom": 120}, {"atoms": "Ge2–Cl4", "group": "Cl", "length_ang": 2.278, "bond_order": 0.69, "charge": -0.41, "hydrogen_bonds_accepted": 0, "angle_from_the_leaving_atom": 91}, {"atoms": "Ge2–F7", "group": "F", "length_ang": 1.877, "bond_order": 0.45, "charge": -0.58, "hydrogen_bonds_accepted": 1, "angle_from_the_leaving_atom": 85}]}, {"point": "saddle 3", "what": "Between the two ends of its descents, Ge2–O9 forms and H16 moves from O9 to O8.", "unstable_mode_per_cm": "353i", "that_mode_mostly_changes": ["O9–H16", "O8–H16"], "free_energy_at_25_C_kJ_per_mol": {"ωB97M-V": 35.0, "PBE0-D3(BJ)": 49.2, "r²SCAN-D4": 38.5, "LC-ωPBE-D3(BJ)": 45.3, "ωB97M-V in C-PCM": 46.8}, "energy_without_thermal_terms_by_ωB97M-V_kJ_per_mol": -32.4, "centre": "Ge2", "centre's_charge": 1.3, "centre's_neighbours": [{"atoms": "Ge2–O5", "group": "OH(Ge), which leaves", "length_ang": 1.904, "bond_order": 0.53, "charge": -0.74, "hydrogen_bonds_accepted": 0}, {"atoms": "Ge2–Cl1", "group": "Cl", "length_ang": 2.224, "bond_order": 0.79, "charge": -0.36, "hydrogen_bonds_accepted": 0, "angle_from_the_leaving_atom": 151}, {"atoms": "Ge2–Cl3", "group": "Cl", "length_ang": 2.244, "bond_order": 0.74, "charge": -0.38, "hydrogen_bonds_accepted": 0, "angle_from_the_leaving_atom": 88}, {"atoms": "Ge2–Cl4", "group": "Cl", "length_ang": 2.182, "bond_order": 0.83, "charge": -0.34, "hydrogen_bonds_accepted": 0, "angle_from_the_leaving_atom": 102}, {"atoms": "Ge2–F7", "group": "F", "length_ang": 1.833, "bond_order": 0.5, "charge": -0.57, "hydrogen_bonds_accepted": 1, "angle_from_the_leaving_atom": 82}, {"atoms": "Ge2–O9", "group": "OH₂", "length_ang": 2.972, "bond_order": 0.05, "charge": -0.64, "hydrogen_bonds_accepted": 1, "angle_from_the_leaving_atom": 73}], "other_changing_bonds": [{"atoms": "O8–H16", "length_ang": 1.177, "bond_order": 0.45}, {"atoms": "O9–H16", "length_ang": 1.238, "bond_order": 0.39}]}, {"point": "intermediate 3", "what": "an adduct", "molecules": "Ge₂H₆O₂Cl₃F + H₃O⁺ + 2 H₂O", "free_energy_at_25_C_kJ_per_mol": {"ωB97M-V": 25.8, "PBE0-D3(BJ)": 45.0, "r²SCAN-D4": 33.2, "LC-ωPBE-D3(BJ)": 40.3, "ωB97M-V in C-PCM": 39.8}, "energy_without_thermal_terms_by_ωB97M-V_kJ_per_mol": -57.8, "centre": "Ge2", "centre's_charge": 1.31, "centre's_neighbours": [{"atoms": "Ge2–O5", "group": "OH(Ge), which leaves", "length_ang": 1.96, "bond_order": 0.46, "charge": -0.76, "hydrogen_bonds_accepted": 0}, {"atoms": "Ge2–Cl1", "group": "Cl", "length_ang": 2.273, "bond_order": 0.7, "charge": -0.42, "hydrogen_bonds_accepted": 0, "angle_from_the_leaving_atom": 90}, {"atoms": "Ge2–Cl3", "group": "Cl", "length_ang": 2.254, "bond_order": 0.72, "charge": -0.4, "hydrogen_bonds_accepted": 0, "angle_from_the_leaving_atom": 90}, {"atoms": "Ge2–Cl4", "group": "Cl", "length_ang": 2.267, "bond_order": 0.72, "charge": -0.42, "hydrogen_bonds_accepted": 0, "angle_from_the_leaving_atom": 172}, {"atoms": "Ge2–F7", "group": "F", "length_ang": 1.857, "bond_order": 0.47, "charge": -0.57, "hydrogen_bonds_accepted": 1, "angle_from_the_leaving_atom": 86}, {"atoms": "Ge2–O9", "group": "OH₂", "length_ang": 2.038, "bond_order": 0.39, "charge": -0.67, "hydrogen_bonds_accepted": 0, "angle_from_the_leaving_atom": 83}]}, {"point": "saddle 4", "what": "Between the two ends of its descents, Ge2–O5 breaks and H15 moves from O10 to O5.", "unstable_mode_per_cm": "298i", "that_mode_mostly_changes": ["O5–H15", "O10–H15"], "free_energy_at_25_C_kJ_per_mol": {"ωB97M-V": 41.2, "PBE0-D3(BJ)": 54.4, "r²SCAN-D4": 42.3, "LC-ωPBE-D3(BJ)": 51.8, "ωB97M-V in C-PCM": 47.3}, "energy_without_thermal_terms_by_ωB97M-V_kJ_per_mol": -30.7, "centre": "Ge2", "centre's_charge": 1.3, "centre's_neighbours": [{"atoms": "Ge2–O5", "group": "OH(Ge), which leaves", "length_ang": 2.904, "bond_order": 0.07, "charge": -0.73, "hydrogen_bonds_accepted": 1}, {"atoms": "Ge2–Cl1", "group": "Cl", "length_ang": 2.182, "bond_order": 0.83, "charge": -0.34, "hydrogen_bonds_accepted": 0, "angle_from_the_leaving_atom": 171}, {"atoms": "Ge2–Cl3", "group": "Cl", "length_ang": 2.233, "bond_order": 0.76, "charge": -0.37, "hydrogen_bonds_accepted": 0, "angle_from_the_leaving_atom": 81}, {"atoms": "Ge2–Cl4", "group": "Cl", "length_ang": 2.235, "bond_order": 0.76, "charge": -0.37, "hydrogen_bonds_accepted": 0, "angle_from_the_leaving_atom": 84}, {"atoms": "Ge2–F7", "group": "F", "length_ang": 1.799, "bond_order": 0.55, "charge": -0.59, "hydrogen_bonds_accepted": 0, "angle_from_the_leaving_atom": 75}, {"atoms": "Ge2–O9", "group": "OH₂", "length_ang": 1.968, "bond_order": 0.47, "charge": -0.67, "hydrogen_bonds_accepted": 0, "angle_from_the_leaving_atom": 75}], "other_changing_bonds": [{"atoms": "O5–H15", "length_ang": 1.259, "bond_order": 0.37}, {"atoms": "O10–H15", "length_ang": 1.162, "bond_order": 0.46}]}, {"point": "the products' complex", "molecules": "GeHOCl₃F⁻ + GeH₅O⁺ + H₃O⁺ + 2 H₂O", "free_energy_at_25_C_kJ_per_mol": {"ωB97M-V": 30.5, "PBE0-D3(BJ)": 38.4, "r²SCAN-D4": 33.8, "LC-ωPBE-D3(BJ)": 40.2, "ωB97M-V in C-PCM": 49.1}, "energy_without_thermal_terms_by_ωB97M-V_kJ_per_mol": -48.5, "centre": "Ge2", "centre's_charge": 1.31, "centre's_neighbours": [{"atoms": "Ge2–O5", "group": "OH₂(Ge), which leaves", "length_ang": 4.639, "bond_order": 0, "charge": -0.67, "hydrogen_bonds_accepted": 0}, {"atoms": "Ge2–Cl1", "group": "Cl", "length_ang": 2.311, "bond_order": 0.65, "charge": -0.46, "hydrogen_bonds_accepted": 0}, {"atoms": "Ge2–Cl3", "group": "Cl", "length_ang": 2.194, "bond_order": 0.82, "charge": -0.34, "hydrogen_bonds_accepted": 0}, {"atoms": "Ge2–Cl4", "group": "Cl", "length_ang": 2.197, "bond_order": 0.81, "charge": -0.34, "hydrogen_bonds_accepted": 0}, {"atoms": "Ge2–F7", "group": "F", "length_ang": 1.888, "bond_order": 0.43, "charge": -0.58, "hydrogen_bonds_accepted": 1}, {"atoms": "Ge2–O9", "group": "OH", "length_ang": 1.805, "bond_order": 0.72, "charge": -0.81, "hydrogen_bonds_accepted": 1}]}], "barrier": {"at_25_C_kJ_per_mol": {"ωB97M-V": 47.3, "PBE0-D3(BJ)": 54.4, "r²SCAN-D4": 47.2, "LC-ωPBE-D3(BJ)": 53.7, "ωB97M-V in C-PCM": 59.7}, "range_over_the_methods_kJ_per_mol": 12.5, "that_range_as_percent_of_ωB97M-V's_barrier": 26, "by_ωB97M-V_it_runs": "from the separate reactants to saddle 1", "its_parts_by_ωB97M-V_kJ_per_mol": {"energy_in_a_vacuum": -17.4, "the_continuum": -6.5, "zero_point_energy": 10.8, "thermal_enthalpy": -0.6, "minus_T_times_entropy": 61.0}, "the_same_rise_by_the_structures'_B3LYP-D4_kJ_per_mol": 49.3}, "rates": [{"celsius": 25, "barrier_by_ωB97M-V_kJ_per_mol": 47.3, "log10_of_the_rate_per_second_with_1_mol_per_L_of_etchant_with_its_parts_together": {"ωB97M-V": 4.5, "PBE0-D3(BJ)": 3.3, "r²SCAN-D4": 4.5, "LC-ωPBE-D3(BJ)": 3.4, "ωB97M-V in C-PCM": 2.3}}, {"celsius": 80, "barrier_by_ωB97M-V_kJ_per_mol": 58.9, "log10_of_the_rate_per_second_with_1_mol_per_L_of_etchant_with_its_parts_together": {"ωB97M-V": 4.2, "PBE0-D3(BJ)": 3.2, "r²SCAN-D4": 4.2, "LC-ωPBE-D3(BJ)": 3.2, "ωB97M-V in C-PCM": 2.3}}], "net_reaction": {"about": "That bond's reaction with the neutral reagent, between separate molecules in the continuum with no explicit water, each at 1 mol/L but for water, which is pure. Against eight measured equilibria, ωB97M-V's net reactions are 28 kJ/mol (109%) too favourable for the four in which HF replaces a borate's OH, and 6 (47%) off on average for the rest. Against the NBS tables (Wagman et al., J. Phys. Chem. Ref. Data 11, Suppl. 2, 1982), ωB97M-V in SMD hydrates a lone HF 14 kJ/mol (43%) too weakly, and a water 4 kJ/mol (16%) too strongly, which by itself makes the side with HF too high.", "smiles": "F + [Cl][Ge]([Cl])([Cl])[O][GeH3] >> [F][Ge]([Cl])([Cl])[Cl] + [OH][GeH3]", "free_energy_at_25_C_kJ_per_mol": {"ωB97M-V": -0.8, "PBE0-D3(BJ)": 1.0, "r²SCAN-D4": -4.5, "LC-ωPBE-D3(BJ)": 1.0, "CCSD(T)": 5.6, "ωB97M-V in C-PCM": -0.8}, "energy_without_thermal_terms_by_ωB97M-V_kJ_per_mol": 4.7}, "other_saddles_or_held_points": {"about": "These are the structures' own B3LYP-D4 energies, with no thermal terms, above the reactants' complex. None is on the paths above.", "list": [{"between": ["intermediate 3", "an adduct"], "is_a_saddle": true, "energy_kJ_per_mol": 25.7, "changing_bonds_ang": ["O–H 1.23", "O–H 1.20"]}, {"between": ["the products' complex", "an adduct"], "is_a_saddle": true, "energy_kJ_per_mol": 45.3, "changing_bonds_ang": ["Ge–O 2.52"]}]}, "starts_in_the_search": 9884, "series": ["Ge–OGeH₃, with OH or Cl on the centre, in which what changes is the number of Cl groups on the centre", "GeCl₃–OGeH₃ with each etchant"], "structures_ang": {"the separate cluster": ["Cl 2.172 -1.576 -2.072", "Ge 1.094 -0.013 -1.060", "Cl 0.075 1.172 -2.548", "Cl 2.530 1.259 -0.071", "O -0.002 -0.765 0.053", "Ge -1.266 -0.111 1.235", "H -1.821 -1.402 1.841", "H -0.504 0.769 2.233", "H -2.279 0.668 0.389"], "the reactants' complex": ["Cl -2.430 -3.204 -2.057", "Ge -1.915 -2.020 -0.337", "Cl -2.082 -3.244 1.424", "Cl -3.285 -0.382 -0.166", "O -0.280 -1.391 -0.486", "Ge 1.218 -2.253 -1.238", "F -1.450 2.836 -0.363", "O 0.607 0.113 1.571", "O 0.092 1.345 -1.466", "O 2.333 1.493 0.181", "O -1.148 1.825 2.137", "H 1.094 -3.715 -0.801", "H 2.362 -1.479 -0.586", "H 1.069 -2.032 -2.744", "H -0.804 2.198 -0.847", "H -0.147 0.798 1.826", "H 1.340 0.644 1.115", "H 0.235 -0.487 0.863", "H 0.954 1.460 -1.003", "H -0.167 0.424 -1.258", "H 2.605 2.356 0.533", "H 3.154 1.035 -0.063", "H -1.389 2.242 1.279", "H -1.968 1.441 2.487"], "saddle 1": ["Cl -2.828 -1.122 -2.201", "Ge -1.934 -1.607 -0.292", "Cl -2.099 -3.813 -0.354", "Cl -3.131 -1.166 1.444", "O -0.197 -1.398 -0.093", "Ge 1.159 -2.232 -1.063", "F -1.752 0.798 -0.254", "O 0.827 0.176 1.716", "O 0.071 1.489 -1.568", "O 2.259 1.512 -0.029", "O -1.054 1.818 2.123", "H 1.452 -3.539 -0.322", "H 2.285 -1.201 -0.977", "H 0.590 -2.433 -2.471", "H -0.832 1.158 -0.910", "H 0.081 0.844 1.993", "H 1.468 0.700 1.138", "H 0.387 -0.475 1.074", "H -0.094 2.377 -1.929", "H 0.907 1.545 -1.019", "H 2.621 2.377 0.226", "H 3.002 1.011 -0.408", "H -1.537 1.548 1.308", "H -1.650 1.633 2.866"], "intermediate 1": ["Cl -2.357 -1.466 -3.180", "Ge -1.574 0.163 -1.937", "Cl -0.948 1.418 -3.762", "Cl -2.930 1.729 -1.196", "O 0.109 0.048 -1.314", "Ge 1.451 1.331 -1.322", "F -2.080 -0.872 -0.429", "O -1.182 -0.214 1.866", "O 0.926 -1.775 2.164", "O 0.851 -2.144 -0.402", "O -0.400 2.203 1.721", "H 2.209 1.176 -2.643", "H 0.753 2.682 -1.156", "H 2.270 0.907 -0.098", "H -1.547 -0.482 0.965", "H 1.727 -2.355 -0.775", "H -0.855 0.768 1.795", "H -0.381 -0.795 2.046", "H 1.727 -1.337 2.499", "H 0.801 -2.565 2.718", "H 0.529 -1.211 -0.797", "H 0.949 -2.049 0.605", "H 0.569 2.255 1.776", "H -0.618 2.585 0.855"], "saddle 2": ["Cl -3.723 -0.178 2.176", "Ge -1.481 0.203 2.179", "Cl -0.979 -1.888 2.604", "Cl -1.555 1.655 3.809", "O -1.576 0.784 0.436", "Ge -0.579 2.176 -0.367", "F 0.374 0.552 2.040", "O 0.284 -2.091 -1.259", "O 1.840 -0.857 0.446", "O 3.470 0.696 -0.733", "O -2.178 -0.961 -1.135", "H -0.399 3.183 0.765", "H -1.538 2.614 -1.474", "H 0.706 1.526 -0.874", "H 1.277 -0.300 1.058", "H -1.909 -0.010 -0.307", "H 0.244 -3.036 -1.030", "H 0.673 -2.064 -2.150", "H 1.232 -1.320 -0.222", "H 2.491 -0.232 -0.062", "H 3.002 1.338 -1.293", "H 4.079 0.232 -1.331", "H -2.448 -0.599 -1.996", "H -1.310 -1.424 -1.279"], "intermediate 2": ["Cl -2.236 -1.496 -3.252", "Ge -1.521 0.139 -1.991", "Cl -2.912 1.649 -1.229", "Cl -0.866 1.427 -3.752", "O 0.213 0.082 -1.363", "Ge 1.593 1.385 -1.396", "F -1.929 -0.917 -0.494", "O -1.167 -0.182 1.860", "O 0.810 -1.788 2.366", "O 1.034 -2.014 -0.363", "O -0.264 2.189 1.659", "H 2.399 0.941 -0.176", "H 2.300 1.191 -2.736", "H 0.846 2.705 -1.229", "H -1.487 -0.473 0.957", "H 0.980 -1.999 0.624", "H -0.794 0.780 1.765", "H -0.399 -0.795 2.115", "H 1.575 -1.394 2.818", "H 0.582 -2.583 2.877", "H 0.522 -0.849 -0.896", "H 0.497 -2.770 -0.649", "H 0.707 2.192 1.689", "H -0.485 2.582 0.798"], "saddle 3": ["Cl 0.663 2.922 -2.100", "Ge 1.478 1.257 -0.870", "Cl 1.380 2.456 1.025", "Cl 3.626 1.223 -1.250", "O 1.236 -0.304 0.193", "Ge 0.968 -2.101 -0.374", "F 0.992 0.110 -2.214", "O -1.783 -0.392 1.641", "O -1.427 1.014 -0.288", "O 0.623 -0.333 2.765", "O -1.769 -0.160 -2.590", "H -0.418 -2.127 -1.008", "H 2.139 -2.366 -1.315", "H 1.061 -2.810 0.978", "H 0.927 -1.151 3.194", "H -1.643 0.303 0.702", "H -2.493 -0.044 2.207", "H -0.937 -0.374 2.175", "H -1.688 0.577 -1.162", "H -1.905 1.856 -0.226", "H 1.105 -0.190 1.182", "H 0.834 0.387 3.382", "H -2.160 0.397 -3.281", "H -0.808 -0.150 -2.765"], "intermediate 3": ["Cl -2.434 -2.046 -1.227", "Ge -0.363 -1.779 -0.328", "Cl -0.552 -3.416 1.211", "Cl 0.672 -3.035 -1.907", "O -1.092 -0.483 0.947", "Ge -2.272 -0.661 2.404", "F 1.300 -1.271 0.323", "O 2.151 0.895 -2.271", "O -0.197 -0.125 -1.507", "O 2.122 1.151 0.322", "O -0.236 2.079 0.794", "H -3.316 -1.664 1.924", "H -2.779 0.775 2.545", "H -1.406 -1.139 3.569", "H 2.267 1.218 -0.676", "H 2.094 1.650 -2.880", "H 2.842 0.312 -2.630", "H -0.788 0.459 0.820", "H -0.832 -0.104 -2.243", "H 0.692 0.169 -1.864", "H 1.887 0.183 0.449", "H 1.246 1.639 0.519", "H -0.379 2.574 1.618", "H -0.626 2.620 0.087"], "saddle 4": ["Cl 3.359 -1.949 1.671", "Ge 1.943 -1.055 0.272", "Cl 3.018 0.768 -0.440", "Cl 2.300 -2.149 -1.644", "O -0.218 0.200 -1.209", "Ge -0.232 0.169 -3.081", "F 0.513 -2.106 0.567", "O 0.178 2.351 0.431", "O 1.052 0.135 1.561", "O -2.083 -0.786 -0.022", "O -1.264 -0.739 2.508", "H -1.313 1.176 -3.491", "H -0.588 -1.286 -3.376", "H 1.182 0.582 -3.489", "H -1.198 -0.313 -0.607", "H 0.780 3.095 0.263", "H -0.127 1.107 -0.828", "H -0.611 2.737 0.844", "H 0.215 -0.254 1.964", "H 0.795 1.044 1.213", "H -2.874 -0.230 -0.136", "H -1.856 -0.779 0.955", "H -1.703 -0.120 3.115", "H -1.269 -1.600 2.958"], "the products' complex": ["Cl 0.379 2.710 3.014", "Ge -0.884 0.882 2.380", "Cl -2.040 0.869 4.244", "Cl 0.862 -0.449 2.296", "O 1.230 -0.084 -1.635", "Ge 2.518 1.067 -0.815", "F -1.944 -0.566 1.791", "O -1.662 -1.701 -0.468", "O -1.492 1.752 0.920", "O -1.251 0.616 -1.499", "O 0.804 -2.546 -0.773", "H 1.661 2.005 0.028", "H 3.182 1.708 -2.032", "H 3.380 0.072 -0.046", "H -1.738 1.060 -2.211", "H -0.745 -2.125 -0.529", "H -1.780 -1.358 0.473", "H 1.181 -1.029 -1.292", "H -1.144 2.660 0.902", "H 0.274 0.266 -1.651", "H -1.391 1.132 -0.657", "H -1.604 -0.848 -1.023", "H 1.275 -2.851 0.022", "H 0.932 -3.242 -1.440"]}, "run_times": ["search by a learned potential (OrbMol-v2) plus a model of solvation (24 atoms): 516 s on 32 vCPUs (AMD EPYC).", "convergence of saddles, with the descents to their ends, by B3LYP-D4 in C-PCM water, in PySCF, 6 runs (24 atoms): 548 to 979 s each on 16 vCPUs (AMD EPYC).", "relaxation of the lowest candidates by B3LYP-D4 in C-PCM water, in PySCF, 5 runs (24 atoms): 463 to 704 s each on 16 vCPUs (AMD EPYC, Intel Xeon).", "vibrations by B3LYP-D4 in C-PCM water, in PySCF, 9 runs (24 atoms): 555 to 717 s each on 32 vCPUs (AMD EPYC, Intel Xeon).", "def2-TZVPD single points in PySCF, in four functionals in SMD water, and in ωB97M-V also in C-PCM and a vacuum, 10 runs (24 atoms): 459 to 627 s each on 8 vCPUs (AMD EPYC, Intel Xeon).", "search by a learned potential (OrbMol-v2) plus a model of solvation, 4 runs (2 to 9 atoms): 11 to 203 s each on 4 vCPUs (AMD EPYC).", "relaxation of the lowest candidates by B3LYP-D4 in C-PCM water, in PySCF, 5 runs (2 to 15 atoms): 12 to 278 s each on 4 vCPUs (AMD EPYC, Intel Xeon).", "vibrations by B3LYP-D4 in C-PCM water, in PySCF (9 atoms): 152 s on 16 vCPUs (Intel Xeon).", "search by a learned potential (OrbMol-v2) plus a model of solvation (15 atoms): 392 s on 16 vCPUs (AMD EPYC).", "vibrations by B3LYP-D4 in C-PCM water, in PySCF, 4 runs (2 to 15 atoms): 7 to 311 s each on 4 vCPUs (AMD EPYC).", "def2-TZVPD single points in PySCF, in four functionals in SMD water, and in ωB97M-V also in C-PCM and a vacuum, 5 runs (2 to 15 atoms): 11 to 170 s each on 4 vCPUs (AMD EPYC)."]}